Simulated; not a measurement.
{"formula": "LiCo2TeO6", "space_group": "P1", "property": "Bader charges", "method": {"name": "r²SCAN+U (U = 2.3 eV on Co), with Bader's analysis of the density", "program": "our DFT code", "known_error": "In our tests on over 100 crystals, our DFT code's and VASP's mean charges of an element differed by 0.01 e in the median, and by about 0.3 e at most, in perchlorates, where our DFT code's match a calculation with all the electrons."}, "notes": ["Sites are numbered by element in the order of the structure's list, and are given only where an element's atoms differ by 0.05 e or more.", "A Bader charge is not an oxidation state: in a salt it's usually smaller, and in an alloy it also counts how the atoms share the space.", "Our own script averages the atoms' charges, and gives any maximum of the density on a bond between two like atoms of a non-metal or metalloid to those atoms.", "The values leave out spin–orbit coupling.", "The remaining notes are on the crystal's structure and ground state.", "In our tests on oxides, the gap in r²SCAN with a U missed measured ones by 0.5 eV on average, and was about as often too wide as too narrow.", "r²SCAN+U can choose the wrong magnetic order, or give one to a crystal that really has none.", "With a U, an order of the d orbitals can distort a crystal far more than it really does."], "caution": "The crystal's structure or ground state is in some doubt; see the notes after the results.", "values": {"mean_charges_e": {"Li": 0.91, "Co": 1.58, "Te": 3.38, "O": -1.24}, "charges_of_unlike_sites_e": {"Co1": 1.43, "Co2": 1.73, "O1": -1.26, "O2": -1.21, "O3": -1.23, "O4": -1.24, "O5": -1.27, "O6": -1.24}, "mean_basin_volumes_Å3": {"Li": 3.1, "Co": 8.6, "Te": 8.6, "O": 12.7}}, "structure": {"cell": {"a": 5.096, "b": 5.136, "c": 5.43, "alpha": 91.66, "beta": 116.43, "gamma": 119.27}, "sites": [["Li", "1a", 0, 0, 0], ["Co", "1a", 0.4428, 0.2089, 0.6623], ["Co", "1a", 0.4579, 0.7203, 0.1769], ["Te", "1a", 0.0512, 0.514, 0.5759], ["O", "1a", 0.2399, 0.8998, 0.8504], ["O", "1a", 0.2499, 0.7753, 0.3734], ["O", "1a", 0.5202, 0.6044, 0.856], ["O", "1a", 0.5919, 0.438, 0.3661], ["O", "1a", 0.9395, 0.3193, 0.8455], ["O", "1a", 0.9416, 0.1301, 0.3687]], "relaxed_in": "r²SCAN+U (U = 2.3 eV on Co)", "starting_structure": "a calculated one from the Alexandria database"}, "ground_state": {"method": "r²SCAN+U", "program": "our DFT code", "energy_above_hull_meV_per_atom": 87, "magnetic_order": "ferrimagnetic", "kind_of_order_is_decided_in_this_method": false}, "notes_on_the_results": {"notes": ["The remaining notes are on the crystal's structure and ground state.", "The crystal's relaxation began in space group R3 with 10 atoms in the primitive cell, and didn't keep that symmetry.", "The crystal lies 87 meV per atom above another structure of this formula, one from our own calculations in space group P31c."]}, "run_times": {"this_property": ["Our DFT code, r²SCAN+U single point with Bader charges (10 atoms, 392 k-points, spin-polarised): 80 s on 16 vCPUs (Intel Xeon)."]}}